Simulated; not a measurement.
{"series": "added N, on bare Al(100)", "what_changes": "the coverage", "about": "These values are gathered from the members' own records, and the series may have further members that aren't given here. A pair of members is compared in the methods that have both. The methods disagree on it if two put it in opposite orders, each by more than any stated margin, and it's otherwise too close to tell if one is within that margin. Signs are counted likewise. A percentage is null where the mean size is within the margin. Agreement between methods doesn't show that they're right.", "quantities": [{"quantity": "the mean energy of 1/2 N₂(g) → N(surface), in eV", "methods_and_checks": ["r²SCAN+rVV10, on the lowest structures that a search on learned potentials and DFT's relaxations found. A mean or a change counts from the starting surface. RPBE and rev-vdW-DF2 are single points on the r²SCAN+rVV10 structures and lattice, and of those only rev-vdW-DF2 has dispersion. The cell keeps the untreated lattice, so a modified layer can be strained. Energies have no zero-point, thermal or spin–orbit terms, and none is a barrier. Against measurements, r²SCAN+rVV10 overbound atoms on metals by a mean 12% of their bonds (28% for halogens), where RPBE erred by 5%, and its shifts of levels were off by 38%. Both missed our marks."], "members": [{"member": "0.8 per nm², or 1/16 for each (1×1) cell of the unreconstructed face", "note": "Back bonds broken in the cell: 1. Added atoms that lie beneath a neighbour: 1.", "r²SCAN+rVV10": -1.2, "RPBE": -0.47, "rev-vdW-DF2": -1.23}, {"member": "3.1 per nm², or 1/4 for each (1×1) cell of the unreconstructed face", "note": "Back bonds broken in the cell: 10. Added atoms that lie beneath a neighbour: 2. Atoms other than H, N, O, S and halogens that lie over 1.2 Å from the starting places that they best match: 4 Al (up to 1.7 Å). New bonds among the surface's own atoms: 3 Al–Al.", "r²SCAN+rVV10": -1.71, "RPBE": -1.07, "rev-vdW-DF2": -1.64}, {"member": "6.3 per nm², or 1/2 for each (1×1) cell of the unreconstructed face", "note": "Back bonds broken in the cell: 35. Added atoms that lie beneath a neighbour: 2. Atoms other than H, N, O, S and halogens that lie over 1.2 Å from the starting places that they best match: 11 Al (up to 2.0 Å). With so many moved, another matching of the atoms could give far fewer broken and new bonds. New bonds among the surface's own atoms: 8 Al–Al.", "r²SCAN+rVV10": -1.97, "RPBE": -1.33, "rev-vdW-DF2": -1.89}, {"member": "9.4 per nm², or 3/4 for each (1×1) cell of the unreconstructed face", "note": "Back bonds broken in the cell: 48. Added atoms that lie beneath a neighbour: 4. Atoms other than H, N, O, S and halogens that lie over 1.2 Å from the starting places that they best match: 8 Al (up to 1.9 Å; 4 lifted by over 1.5 Å, and at most 1.7). With so many moved, another matching of the atoms could give far fewer broken and new bonds. New bonds among the surface's own atoms: 4 Al–Al.", "r²SCAN+rVV10": -2.09, "RPBE": -1.46, "rev-vdW-DF2": -2.01}, {"member": "12.6 per nm², or 1 for each (1×1) cell of the unreconstructed face", "note": "Back bonds broken in the cell: 54. Added atoms that lie beneath a neighbour: 1. Atoms other than H, N, O, S and halogens that lie over 1.2 Å from the starting places that they best match: 16 Al (up to 2.3 Å; 1 lifted by over 1.5 Å, and at most 1.6). With so many moved, another matching of the atoms could give far fewer broken and new bonds. New bonds among the surface's own atoms: 5 Al–Al.", "r²SCAN+rVV10": -2.3, "RPBE": -1.62, "rev-vdW-DF2": -2.19}, {"member": "18.9 per nm², or 3/2 for each (1×1) cell of the unreconstructed face", "note": "Back bonds broken in the cell: 142. Added atoms that lie beneath a neighbour: 16. Atoms other than H, N, O, S and halogens that lie over 1.2 Å from the starting places that they best match: 34 Al (up to 4.8 Å; 10 lifted by over 1.5 Å, and at most 4.7). With so many moved, another matching of the atoms could give far fewer broken and new bonds. New bonds among the surface's own atoms: 32 Al–Al.", "r²SCAN+rVV10": -2.44, "RPBE": -1.71, "rev-vdW-DF2": -2.31}], "agreement": {"margin": 0.03, "all methods": {"on_each_member's_sign": {"agree": 6, "disagree": 0}, "on_each_pair's_order": {"agree": 15, "disagree": 0}}, "RPBE against r²SCAN+rVV10": {"on_each_member's_sign": {"agree": 6, "disagree": 0}, "on_each_pair's_order": {"agree": 15, "disagree": 0}, "mean_difference": 0.675, "mean_absolute_difference_as_percent_of_the_mean_size": 34.6, "mean_absolute_difference_in_changes_between_members_as_percent_of_their_mean_size": 10.0}, "rev-vdW-DF2 against r²SCAN+rVV10": {"on_each_member's_sign": {"agree": 6, "disagree": 0}, "on_each_pair's_order": {"agree": 15, "disagree": 0}, "mean_difference": 0.0733, "mean_absolute_difference_as_percent_of_the_mean_size": 4.3, "mean_absolute_difference_in_changes_between_members_as_percent_of_their_mean_size": 11.4}}}, {"quantity": "the change of the work function, in eV", "methods_and_checks": ["r²SCAN+rVV10, on the lowest structures that a search on learned potentials and DFT's relaxations found. A mean or a change counts from the starting surface. RPBE and rev-vdW-DF2 are single points on the r²SCAN+rVV10 structures and lattice, and of those only rev-vdW-DF2 has dispersion. The cell keeps the untreated lattice, so a modified layer can be strained. Energies have no zero-point, thermal or spin–orbit terms, and none is a barrier. Against measurements, r²SCAN+rVV10 overbound atoms on metals by a mean 12% of their bonds (28% for halogens), where RPBE erred by 5%, and its shifts of levels were off by 38%. Both missed our marks. A rebuilt layer's shift of levels depends on the structure that its search ended in, which all the methods share. In 76 such layers a second search moved it by a mean 22% (0.24 eV) in r²SCAN+rVV10, and by up to 2 eV, with a change of sign. It moved 78 plain overlayers' shifts by a mean 4%, and seven of those by 0.05 to 0.5 eV."], "members": [{"member": "0.8 per nm², or 1/16 for each (1×1) cell of the unreconstructed face", "r²SCAN+rVV10": -0.02, "RPBE": -0.02, "rev-vdW-DF2": -0.02}, {"member": "3.1 per nm², or 1/4 for each (1×1) cell of the unreconstructed face", "r²SCAN+rVV10": -0.14, "RPBE": -0.14, "rev-vdW-DF2": -0.1}, {"member": "6.3 per nm², or 1/2 for each (1×1) cell of the unreconstructed face", "r²SCAN+rVV10": -0.56, "RPBE": -0.54, "rev-vdW-DF2": -0.45}, {"member": "9.4 per nm², or 3/4 for each (1×1) cell of the unreconstructed face", "r²SCAN+rVV10": -0.66, "RPBE": -0.65, "rev-vdW-DF2": -0.54}, {"member": "12.6 per nm², or 1 for each (1×1) cell of the unreconstructed face", "r²SCAN+rVV10": -0.82, "RPBE": -0.82, "rev-vdW-DF2": -0.67}, {"member": "18.9 per nm², or 3/2 for each (1×1) cell of the unreconstructed face", "r²SCAN+rVV10": -1.23, "RPBE": -1.17, "rev-vdW-DF2": -1.0}], "agreement": {"margin": 0.03, "all methods": {"on_each_member's_sign": {"agree": 5, "disagree": 0, "too_close_to_tell": 1}, "on_each_pair's_order": {"agree": 15, "disagree": 0}}, "RPBE against r²SCAN+rVV10": {"on_each_member's_sign": {"agree": 5, "disagree": 0, "too_close_to_tell": 1}, "on_each_pair's_order": {"agree": 15, "disagree": 0}, "mean_difference": 0.015, "mean_absolute_difference_as_percent_of_the_mean_size": 2.6, "mean_absolute_difference_in_changes_between_members_as_percent_of_their_mean_size": 4.5}, "rev-vdW-DF2 against r²SCAN+rVV10": {"on_each_member's_sign": {"agree": 5, "disagree": 0, "too_close_to_tell": 1}, "on_each_pair's_order": {"agree": 15, "disagree": 0}, "mean_difference": 0.108, "mean_absolute_difference_as_percent_of_the_mean_size": 19.0, "mean_absolute_difference_in_changes_between_members_as_percent_of_their_mean_size": 18.2}}}, {"quantity": "the energy to take off Al(g), in eV", "methods_and_checks": ["r²SCAN+rVV10. Each value is one local removal from the lowest structure that a search found, with ligands from within 5 Å. What stays behind was only relaxed, so a value is an upper bound, and can jump by several eV between members with the atom that was within reach and how well its hole heals. All the methods share those structures, so their agreement doesn't make such a jump a trend in etching. None has been checked against a measurement. RPBE and rev-vdW-DF2 are single points on the r²SCAN+rVV10 structures and lattice, and of those only rev-vdW-DF2 has dispersion. The cell keeps the untreated lattice, so a modified layer can be strained. Energies have no zero-point, thermal or spin–orbit terms, and none is a barrier."], "members": [{"member": "0.8 per nm², or 1/16 for each (1×1) cell of the unreconstructed face", "note": "Bonds cut: 7 Al–Al and 1 Al–N.", "r²SCAN+rVV10": 4.7, "RPBE": 3.9, "rev-vdW-DF2": 4.22}, {"member": "3.1 per nm², or 1/4 for each (1×1) cell of the unreconstructed face", "note": "Bonds cut: 10 Al–Al and 1 Al–N.", "r²SCAN+rVV10": 4.38, "RPBE": 3.68, "rev-vdW-DF2": 3.96}, {"member": "6.3 per nm², or 1/2 for each (1×1) cell of the unreconstructed face", "note": "Bonds cut: 10 Al–Al.", "r²SCAN+rVV10": 3.97, "RPBE": 3.52, "rev-vdW-DF2": 3.53}, {"member": "9.4 per nm², or 3/4 for each (1×1) cell of the unreconstructed face", "note": "Bonds cut: 10 Al–Al.", "r²SCAN+rVV10": 4.39, "RPBE": 3.97, "rev-vdW-DF2": 4.13}, {"member": "12.6 per nm², or 1 for each (1×1) cell of the unreconstructed face", "note": "Bonds cut: 7 Al–Al and 1 Al–N.", "r²SCAN+rVV10": 3.71, "RPBE": 3.04, "rev-vdW-DF2": 3.35}, {"member": "18.9 per nm², or 3/2 for each (1×1) cell of the unreconstructed face", "note": "Bonds cut: 7 Al–Al and 1 Al–N.", "r²SCAN+rVV10": 4.03, "RPBE": 3.3, "rev-vdW-DF2": 3.53}], "agreement": {"margin": 0.03, "all methods": {"on_each_member's_sign": {"agree": 6, "disagree": 0}, "on_each_pair's_order": {"agree": 12, "disagree": 2, "too_close_to_tell": 1}}, "RPBE against r²SCAN+rVV10": {"on_each_member's_sign": {"agree": 6, "disagree": 0}, "on_each_pair's_order": {"agree": 12, "disagree": 2, "too_close_to_tell": 1}, "mean_difference": -0.628, "mean_absolute_difference_as_percent_of_the_mean_size": 15.0, "mean_absolute_difference_in_changes_between_members_as_percent_of_their_mean_size": 42.2}, "rev-vdW-DF2 against r²SCAN+rVV10": {"on_each_member's_sign": {"agree": 6, "disagree": 0}, "on_each_pair's_order": {"agree": 13, "disagree": 0, "too_close_to_tell": 2}, "mean_difference": -0.41, "mean_absolute_difference_as_percent_of_the_mean_size": 9.8, "mean_absolute_difference_in_changes_between_members_as_percent_of_their_mean_size": 24.1}}}]}